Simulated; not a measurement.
{"formula": "YPdZnGa2", "space_group": "I-4m2", "property": "orbital make-up of the electronic states", "method": {"name": "r²SCAN, with Löwdin's projections of the states", "program": "our DFT code", "known_error": "In our tests on 61 crystals, our DFT code and VASP agreed within 0.05 eV on a centre and 1 point on a share nine times in ten, but another choice of orbitals often changes a share by 10 to 60% of itself, and typically moves a centre by 0.1 eV, or by 0.3 for an early metal's d and 0.7 for a metal's p."}, "notes": ["Our DFT code projects the states on free atoms' orbitals, made orthogonal by Löwdin's method, and our own script averages over energy, so counts and shares are approximate.", "A shell's centre is the mean energy of the middle 80% of its filled states, over all its element's atoms, and its marks are the means around their 10% and 90% points. Its count includes its share of the bonds, so a formally empty shell has one too.", "In our tests against measurement (in arXiv:1505.05245 and arXiv:2007.11150), r²SCAN put the d states of Zn and Cd 1.6 to 3.2 eV too high.", "Energies are from the Fermi level, and states are counted down to −12 eV, or −17 for Y 4d, Zn 3d, Ga 4s and Ga 4p. A shell may have gaps between its marks, so its centre is a mean and needn't be a level. Weight in a distant band can pull a mark far out, and the centre too.", "Densities of states are of both spins, and are converged to about 5%, except beside narrow peaks and in dips. Those at the Fermi level are averaged over about 0.1 eV, so beside a steep edge they take in its tail.", "The rest of the states lies in shells that aren't named, such as most elements' outer s, or in no orbital, as between the atoms. Most metals' empty p shells aren't projected on, so their neighbours' counts and shares take in part of that weight.", "The d shell of Y is wide enough to take in part of the neighbours' states, so its weight in the filled states and at the Fermi level can be too high."], "structure": {"cell": {"a": 4.149, "c": 10.506}, "sites": [["Y", "2a", 0, 0, 0], ["Pd", "2c", 0, 0.5, 0.25], ["Zn", "2d", 0, 0.5, 0.75], ["Ga", "4e", 0, 0, 0.3842]], "relaxed_in": "r²SCAN", "starting_structure": "a calculated one from the Alexandria database"}, "values": {"filled_shells": {"Y 4d": {"electrons_per_atom": 2.0, "centre_eV": -2.18, "lower_mark_eV": -7.0, "upper_mark_eV": -0.2}, "Pd 4d": {"electrons_per_atom": 9.3, "centre_eV": -3.32, "lower_mark_eV": -4.6, "upper_mark_eV": -1.7}, "Zn 3d": {"electrons_per_atom": 9.9, "centre_eV": -7.5, "lower_mark_eV": -7.9, "upper_mark_eV": -7.1}, "Ga 4s": {"electrons_per_atom": 1.2, "centre_eV": -6.99, "lower_mark_eV": -9.1, "upper_mark_eV": -2.2}, "Ga 4p": {"electrons_per_atom": 2.6, "centre_eV": -2.83, "lower_mark_eV": -6.7, "upper_mark_eV": -0.5}}, "states_at_the_fermi_level_per_eV_per_atom": 0.51, "mean_states_per_eV_per_atom_in_ranges_from_the_fermi_level": {"−1.5 to 0 eV": 0.53, "−0.3 to 0 eV": 0.52, "0 to 0.3 eV": 0.43, "0 to 1.5 eV": 0.31}, "shares_at_the_fermi_level_percent": {"Y 4d": 39, "Ga 4p": 37, "Pd 4d": 13, "Ga 4s": 4, "Zn 3d": 1, "the rest": 7}, "states_at_the_fermi_level_per_eV_per_atom_of_its_element": {"Y 4d": 0.98, "Pd 4d": 0.32, "Zn 3d": 0.02, "Ga 4s": 0.05, "Ga 4p": 0.47}}, "ground_state": {"method": "r²SCAN", "program": "our DFT code", "energy_above_hull_meV_per_atom": 36, "magnetic_order": "none"}, "notes_on_the_results": {"notes": ["Within 1.5 eV of the Fermi level the density of states, per eV and atom and averaged over about 0.1 eV, is highest (0.58) at −0.65 eV. It stays above half of that from −1.93 to +0.97 eV, which reaches beyond those 1.5 eV. Within 1.5 eV of the Fermi level it is lowest (0.17) at +1.40 eV."]}, "run_times": {"this_property": ["Our DFT code, r²SCAN single point with density of states (5 atoms, 9×9×9 k-mesh, 17×17×17 k-mesh for the density of states): 56 s on 4 vCPUs (AMD EPYC)."]}}